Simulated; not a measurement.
{"material": "amorphous SiO₂/largely crystalline HfO₂ with an oxide layer of 75% Ge and 25% Be", "family": "dipole layers between amorphous silica and largely crystalline hafnia", "design": {"dopant": "Ge", "codopant": "Be", "share": 25}, "added_cations_1e14_per_cm2": {"Be": 1.81, "Ge": 5.44}, "method": "Learned potentials made this structure. NEP89 quenched the two films, and PET-MAD relaxed them, and then, with every mass set to 25 u, melted the middle of the stack at 5000 K, held it at 3200 K for 4.5 ps, cooled it to 1400 K in 9 ps and then to 100 K, and relaxed it. r²SCAN at 500 eV (PAW, Γ point, dipole correction) then relaxed it for up to 12 steps, towards 0.12 eV/Å. Atoms tagged 0 stayed where the potentials put them, and those tagged 2 moved as one body. The undoped stacks' and crystalline oxides' values were calculated beforehand in the DFT code, with the same PAW files. A threshold shift is the vacuum step of a blank, which is the same stack with a layer of HfO₂, less this stack's.", "check_against_measurements": "This method missed its check: for six elements, differences between mean shifts were 0.32 V off, where 0.25 was allowed and predicting no change gives 0.44. That supports a large change's direction, and not its size. The other quantities are unchecked. No measured shift was compared for Be. No measured shift was compared for Ge.", "limits": "There is no silicon channel, gate metal or fixed charge, and the layer was put at the interface by hand. The potentials have no explicit long-range electrostatics. PET-MAD's energies favour large dipoles more than r²SCAN's do, so it probably exaggerates differences between layers. The slab's free faces can set its gap. The melt's height is fixed by an assumed volume for each oxide, which the added thickness mostly repeats.", "note": "This is one small glass. Its step scatters from glass to glass by 0.6 to 1.2 V, depending on the layer, so only the mean of many is a prediction. A state's shares are as the DFT code divides it among the atoms, and another division would give other shares.", "zero_of_the_shifts": "The blank only adds HfO₂ to HfO₂, which should shift nothing, yet its vacuum step lies 0.26 ± 0.05 V from that of the stack with no layer, for an unknown cause. So the zero of these shifts is unsure by about that much, and those from the blank were mostly more negative than the measured ones. This layer's mean shift is negative from the blank and positive from the stack with no layer, so the calculation doesn't show which way it moves a threshold.", "threshold_shift_of_all_cells_V": {"mean": -0.013, "standard_error": 0.083, "cells": 125, "mean_from_the_stack_with_no_layer": 0.26}, "r2SCAN": {"vacuum_step_hafnia_less_silica_eV": -0.433, "slab_gap_eV": 3.521, "highest_filled_state_shares": {"O": 0.95, "Si": 0.0, "Hf": 0.05, "Be": 0.0, "Ge": 0.0}, "lowest_empty_state_shares": {"O": 0.58, "Si": 0.08, "Hf": 0.03, "Be": 0.01, "Ge": 0.3}, "threshold_shift_V": -1.408, "largest_force_left_eV_per_angstrom": 0.089, "dopants": {"Be": {"effective_coordination_number": 3.49, "oxygen_bond_angstrom": 1.598, "share_of_its_oxygens_on_Si": 0.5, "share_of_its_oxygens_on_Hf": 0.38}, "Ge": {"effective_coordination_number": 4.26, "oxygen_bond_angstrom": 1.78, "share_of_its_oxygens_on_Si": 0.27, "share_of_its_oxygens_on_Hf": 0.55}}, "Si_O_Si_bridges": 42, "oxygens_on_one_Si": 12, "O_O_bonds": 0}, "structure_from_the_learned_potentials": {"cell_angstrom": [10.5, 10.5, 29.0], "elements": "O Si O Si O O Si Si O Si O Si O O O O Si O O O O Si Si O O O Si O O O O O Si O O O O Si O O O O Si O O Si Si Si O O O Si O O Si O O O O O O Si Si O O O O O Si Si Si Si O Hf O O Hf O O O Hf Hf O O O Hf O Hf O Hf O O Hf O O O O Hf O O O O O Hf Hf O O Hf Hf O O Hf Hf O Hf O O Hf O O O O O O O O Hf O Hf O Hf O O O O O O Hf O O O Hf Hf Hf O O O Be O O O Ge Be Ge O Ge O O Ge O O O O Ge Ge O", "tags": "0011100001111100010101111001100101010111011010111111001101100000000000111122222221121211112122221211111121212222222221211112222111221212111121111111111111111111111111", "positions_angstrom": [[10.264, 2.8, 5.517], [2.263, 7.018, 7.061], [4.494, 4.571, 12.582], [7.963, 9.674, 15.427], [3.948, 7.591, 10.883], [3.798, 2.827, 8.306], [10.419, 5.594, 7.557], [8.931, 3.667, 6.026], [3.517, 6.931, 6.058], [5.534, 7.439, 11.033], [4.614, 0.883, 10.225], [4.508, 2.432, 9.687], [7.733, 4.915, 12.184], [6.044, 8.935, 10.633], [2.628, 7.058, 8.642], [5.298, 7.05, 7.882], [6.586, 6.3, 8.474], [0.534, 9.16, 13.484], [7.691, 7.498, 8.539], [9.178, 6.362, 10.529], [1.378, 5.684, 6.878], [0.407, 0.086, 12.819], [7.127, 7.5, 13.606], [8.798, 2.689, 9.973], [0.616, 0.072, 11.185], [4.754, 1.205, 6.365], [3.985, 2.627, 6.702], [7.227, 0.668, 10.335], [1.496, 1.144, 13.452], [5.816, 10.239, 8.335], [1.142, 0.468, 6.147], [7.162, 9.003, 14.185], [9.658, 3.0, 8.587], [4.999, 7.453, 17.606], [2.437, 2.69, 6.153], [2.013, 3.666, 12.694], [10.167, 6.987, 8.333], [8.945, 5.97, 12.062], [6.07, 2.953, 9.614], [7.658, 0.767, 15.318], [7.506, 3.908, 5.239], [1.397, 8.146, 10.581], [5.886, 10.36, 9.924], [3.308, 9.922, 7.457], [9.447, 0.801, 13.118], [5.055, 7.336, 6.295], [0.557, 9.437, 10.035], [9.08, 7.495, 9.386], [6.141, 6.226, 10.084], [8.48, 7.368, 12.764], [9.496, 8.962, 9.884], [3.077, 4.372, 11.704], [1.452, 8.335, 6.553], [1.031, 9.946, 8.554], [2.566, 7.093, 10.25], [3.567, 3.232, 10.685], [5.306, 8.948, 6.071], [2.394, 5.62, 10.956], [5.876, 7.236, 12.617], [5.923, 6.235, 5.429], [10.247, 4.506, 8.739], [1.723, 9.815, 7.132], [6.281, 4.722, 6.001], [6.855, 5.044, 7.49], [4.933, 3.802, 6.073], [8.547, 2.899, 7.408], [9.44, 5.187, 6.335], [0.447, 2.175, 8.002], [0.943, 2.064, 6.432], [4.836, 10.209, 7.03], [2.446, 2.395, 13.621], [7.291, 2.264, 10.435], [6.09, 2.899, 14.511], [0.411, 9.791, 17.576], [0.569, 6.521, 23.697], [0.564, 8.963, 23.759], [9.318, 2.575, 23.336], [2.315, 6.57, 21.739], [4.064, 6.52, 23.696], [2.316, 1.322, 21.754], [2.315, 7.816, 23.328], [6.801, 6.799, 16.962], [2.267, 4.04, 17.564], [9.315, 9.295, 21.946], [10.073, 5.387, 13.053], [5.818, 2.575, 23.336], [4.042, 0.144, 20.059], [5.474, 1.618, 19.344], [7.706, 0.267, 20.172], [2.308, 4.223, 19.6], [5.812, 6.574, 21.738], [2.512, 2.985, 15.156], [0.568, 5.157, 22.22], [2.316, 4.04, 21.939], [7.567, 8.963, 23.761], [0.566, 3.719, 23.755], [7.19, 7.628, 19.062], [9.316, 7.818, 23.329], [7.921, 5.248, 19.991], [3.603, 2.556, 19.56], [4.023, 5.179, 20.087], [7.491, 3.811, 16.572], [6.144, 5.202, 18.156], [9.634, 6.498, 19.292], [4.066, 10.409, 22.237], [0.36, 0.229, 20.096], [9.319, 6.57, 21.742], [0.457, 2.902, 17.192], [7.567, 10.411, 22.239], [5.818, 4.045, 21.941], [7.567, 1.277, 23.714], [2.316, 2.572, 23.337], [0.566, 10.409, 22.237], [9.32, 4.041, 21.937], [7.569, 5.157, 22.218], [0.569, 1.276, 23.713], [4.064, 8.961, 23.757], [9.271, 1.67, 19.695], [4.067, 1.275, 23.712], [5.252, 2.228, 17.408], [5.841, 10.286, 18.383], [9.376, 3.353, 18.377], [0.927, 2.679, 19.521], [5.817, 9.299, 21.949], [7.57, 3.72, 23.751], [5.817, 1.326, 21.754], [5.815, 7.817, 23.328], [4.704, 4.647, 15.965], [7.79, 9.5, 18.656], [1.296, 8.59, 16.159], [4.066, 5.156, 22.22], [2.315, 9.295, 21.946], [7.236, 2.695, 19.361], [9.317, 1.322, 21.756], [2.231, 9.505, 18.545], [7.564, 6.522, 23.692], [1.405, 1.102, 17.599], [2.177, 0.973, 19.564], [0.589, 5.269, 20.13], [7.346, 8.836, 16.7], [4.065, 3.718, 23.753], [9.259, 5.207, 14.865], [4.172, 9.065, 18.595], [5.542, 6.482, 19.688], [2.418, 6.051, 15.554], [4.304, 7.943, 20.092], [6.815, 2.584, 12.057], [0.129, 8.632, 14.856], [9.56, 9.525, 15.674], [3.948, 1.882, 13.15], [8.584, 5.893, 17.582], [5.848, 3.307, 16.216], [7.85, 3.58, 12.795], [9.015, 1.644, 14.591], [0.767, 6.449, 17.991], [2.982, 4.476, 16.0], [9.168, 0.471, 18.053], [8.672, 3.281, 14.036], [1.042, 6.823, 16.343], [0.134, 4.453, 15.938], [7.243, 6.462, 14.927], [10.247, 1.77, 15.759], [9.687, 8.491, 18.727], [5.248, 3.029, 13.024], [7.728, 4.231, 18.419], [10.177, 7.003, 15.213]]}, "structure_after_r2SCAN": {"cell_angstrom": [10.5, 10.5, 29.0], "elements": "O Si O Si O O Si Si O Si O Si O O O O Si O O O O Si Si O O O Si O O O O O Si O O O O Si O O O O Si O O Si Si Si O O O Si O O Si O O O O O O Si Si O O O O O Si Si Si Si O Hf O O Hf O O O Hf Hf O O O Hf O Hf O Hf O O Hf O O O O Hf O O O O O Hf Hf O O Hf Hf O O Hf Hf O Hf O O Hf O O O O O O O O Hf O Hf O Hf O O O O O O Hf O O O Hf Hf Hf O O O Be O O O Ge Be Ge O Ge O O Ge O O O O Ge Ge O", "tags": "0011100001111100010101111001100101010111011010111111001101100000000000111122222221121211112122221211111121212222222221211112222111221212111121111111111111111111111111", "positions_angstrom": [[10.264, 2.8, 5.517], [2.263, 7.018, 7.061], [4.534, 4.809, 12.342], [8.097, 10.007, 15.256], [3.95, 7.517, 10.922], [3.798, 2.827, 8.306], [10.419, 5.594, 7.557], [8.931, 3.667, 6.026], [3.517, 6.931, 6.058], [5.546, 7.448, 11.048], [4.578, 0.872, 10.212], [4.493, 2.422, 9.693], [7.78, 5.194, 12.587], [6.008, 8.937, 10.579], [2.628, 7.058, 8.642], [5.298, 7.05, 7.882], [6.586, 6.3, 8.474], [0.756, 9.304, 13.393], [7.691, 7.498, 8.539], [9.091, 6.346, 10.521], [1.378, 5.684, 6.878], [0.659, 0.239, 12.754], [7.234, 7.79, 13.532], [8.803, 2.691, 9.957], [0.76, 0.161, 11.111], [4.754, 1.205, 6.365], [3.985, 2.627, 6.702], [7.182, 0.711, 10.411], [1.814, 1.236, 13.403], [5.816, 10.239, 8.335], [1.142, 0.468, 6.147], [7.229, 9.323, 14.061], [9.658, 3.0, 8.587], [5.289, 7.837, 17.577], [2.437, 2.69, 6.153], [2.118, 3.793, 12.743], [10.167, 6.987, 8.333], [8.982, 6.173, 12.119], [6.051, 2.947, 9.63], [7.864, 1.116, 15.163], [7.506, 3.908, 5.239], [1.42, 8.171, 10.587], [5.874, 10.382, 9.928], [3.308, 9.922, 7.457], [9.75, 1.027, 13.053], [5.055, 7.336, 6.295], [0.585, 9.461, 10.043], [9.081, 7.499, 9.391], [6.15, 6.227, 10.09], [8.548, 7.674, 12.621], [9.528, 8.959, 9.908], [3.072, 4.437, 11.62], [1.452, 8.335, 6.553], [1.031, 9.946, 8.554], [2.562, 7.101, 10.243], [3.537, 3.192, 10.708], [5.306, 8.948, 6.071], [2.313, 5.6, 10.832], [5.946, 7.395, 12.627], [5.923, 6.235, 5.429], [10.247, 4.506, 8.739], [1.723, 9.815, 7.132], [6.281, 4.722, 6.001], [6.855, 5.044, 7.49], [4.933, 3.802, 6.073], [8.547, 2.899, 7.408], [9.44, 5.187, 6.335], [0.447, 2.175, 8.002], [0.943, 2.064, 6.432], [4.836, 10.209, 7.03], [2.63, 2.567, 13.685], [7.305, 2.313, 10.466], [6.459, 3.549, 14.267], [0.72, 10.204, 17.463], [0.854, 6.974, 23.602], [0.849, 9.416, 23.664], [9.604, 3.028, 23.241], [2.6, 7.023, 21.644], [4.35, 6.973, 23.601], [2.601, 1.776, 21.66], [2.6, 8.269, 23.233], [7.096, 7.22, 16.903], [2.531, 4.436, 17.488], [9.6, 9.748, 21.851], [10.212, 5.709, 13.032], [6.103, 3.028, 23.241], [4.329, 0.566, 19.952], [5.751, 2.045, 19.196], [7.997, 0.684, 20.063], [2.578, 4.649, 19.516], [6.098, 7.027, 21.643], [2.636, 3.234, 15.196], [0.853, 5.61, 22.126], [2.601, 4.494, 21.844], [7.852, 9.416, 23.666], [0.852, 4.172, 23.66], [7.519, 8.046, 18.976], [9.601, 8.272, 23.234], [8.199, 5.672, 19.9], [3.896, 2.976, 19.425], [4.292, 5.618, 19.985], [7.801, 4.308, 16.386], [6.421, 5.585, 18.047], [9.91, 6.927, 19.212], [4.351, 10.862, 22.142], [0.645, 0.65, 20.003], [9.604, 7.024, 21.647], [0.76, 3.234, 17.105], [7.852, 10.864, 22.144], [6.103, 4.498, 21.846], [7.852, 1.73, 23.619], [2.602, 3.025, 23.242], [0.851, 10.862, 22.142], [9.605, 4.494, 21.842], [7.855, 5.61, 22.123], [0.855, 1.728, 23.618], [4.349, 9.414, 23.662], [9.556, 2.084, 19.606], [4.352, 1.728, 23.617], [5.608, 2.635, 17.22], [6.122, 10.703, 18.288], [9.646, 3.742, 18.258], [1.202, 3.082, 19.396], [6.102, 9.752, 21.854], [7.855, 4.173, 23.656], [6.102, 1.78, 21.66], [6.1, 8.27, 23.233], [4.894, 4.965, 15.758], [8.081, 9.929, 18.533], [1.463, 8.925, 16.055], [4.351, 5.61, 22.125], [2.6, 9.748, 21.851], [7.503, 3.119, 19.239], [9.602, 1.774, 21.661], [2.496, 9.87, 18.462], [7.85, 6.975, 23.597], [1.792, 1.488, 17.515], [2.466, 1.378, 19.476], [0.854, 5.679, 20.047], [7.541, 9.247, 16.6], [4.351, 4.171, 23.658], [9.411, 5.446, 14.859], [4.449, 9.474, 18.516], [5.82, 6.898, 19.591], [2.618, 6.376, 15.434], [4.622, 8.387, 20.025], [6.923, 2.825, 12.02], [0.26, 8.878, 14.766], [9.689, 9.835, 15.445], [4.206, 2.19, 13.334], [8.87, 6.282, 17.504], [6.166, 3.766, 16.061], [7.785, 3.793, 13.169], [9.365, 1.85, 14.545], [1.044, 6.798, 17.909], [3.177, 4.8, 15.89], [9.481, 0.885, 17.961], [9.026, 3.478, 14.02], [1.248, 7.149, 16.247], [0.37, 4.74, 15.856], [7.437, 6.85, 14.899], [10.59, 1.94, 15.734], [9.984, 8.9, 18.575], [5.385, 3.378, 12.904], [8.028, 4.659, 18.327], [10.347, 7.278, 15.174]]}, "run_times": ["melt and quench of 2 cells with the learned potential PET-MAD, 64 runs (166 atoms): 2,776 to 7,722 s each on 4 vCPUs (AMD EPYC, Intel Xeon).", "r²SCAN relaxation, 128 runs (166 atoms): 108 to 814 s each on 16 vCPUs (AMD EPYC, Intel Xeon).", "HSE06 single point, 4 runs (166 atoms): 473 to 689 s each on 16 vCPUs (AMD EPYC)."]}